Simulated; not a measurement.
{"formula": "K2Pd(NO3)4", "space_group": "P2_1/c", "property": "effective masses", "method": {"name": "r²SCAN without spin–orbit coupling or phonons, as the bare bands' conductivity masses, averaged over each edge's carriers at 300 K", "program": "The DFT code and BoltzTraP2 26.3.1"}, "notes": ["A carrier's mass is the harmonic mean over directions.", "The distance to the next band is the least at one k-point, among the states within 0.1 eV of the edge.", "A density-of-states mass gives the effective density of states at 300 K, and can lie under the conductivity mass where a band isn't parabolic.", "Values are capped at 50 mₑ. A heavier mass is only rough, and the interpolation's noise can make it far too light.", "Coordinates of k are in the reciprocal axes of the conventional cell.", "The remaining notes are on the crystal's structure and ground state.", "In our tests on compounds of Rh, Ir, Pd, Pt or Au with oxygen or a halogen, the gap in r²SCAN was typically 30 to 50% narrower than HSE06's, which may itself be too wide."], "caution": "Some of these results are doubtful; see the notes after them.", "values": {"electron_mass_mₑ": 41, "electron_masses_by_direction_mₑ": {"normal to the bc plane": 23, "along c": 37, "along b": "over 50"}, "electron_density_of_states_mass_mₑ": 19, "effective_density_of_conduction_states_at_300_K_per_cm3": 2.1e+21, "conduction_bottom_at": "near k = (0.37, 0.02, −0.32)", "distance_to_the_next_conduction_band_eV": 0.0, "hole_mass_mₑ": "over 50", "hole_masses_by_direction_mₑ": {"at 8° from [101]": "over 50", "across that direction": "over 50"}, "hole_density_of_states_mass_mₑ": 24, "effective_density_of_valence_states_at_300_K_per_cm3": 2.9e+21, "valence_top_at": "Γ", "distance_to_the_next_valence_band_eV": 0.0}, "structure": {"cell": {"a": 7.917, "b": 7.527, "c": 9.535, "beta": 99.78}, "sites": [["K", "4e", 0.3495, 0.0672, 0.6677], ["Pd", "2a", 0, 0, 0], ["N", "4e", 0.185, 0.0467, 0.2831], ["N", "4e", 0.3239, 0.6451, 0.4656], ["O", "4e", 0.0906, 0.5715, 0.8106], ["O", "4e", 0.1616, 0.1195, 0.1566], ["O", "4e", 0.2018, 0.5426, 0.402], ["O", "4e", 0.3076, 0.1072, 0.3681], ["O", "4e", 0.3131, 0.7133, 0.5804], ["O", "4e", 0.4463, 0.6656, 0.4024]], "relaxed_in": "r²SCAN", "starting_structure": "a calculated one from the Materials Project"}, "ground_state": {"method": "r²SCAN", "program": "dft", "energy_above_hull_meV_per_atom": 0, "magnetic_order": "none"}, "notes_on_the_results": {"notes": ["Electrons, whose edge lies at a point near k = (0.37, 0.02, −0.32): 23.4 mₑ normal to the bc plane, 36.6 along c and 260 along b, with a harmonic mean of 40.6. Their density-of-states mass, with all bands and valleys, is 19.2 mₑ. At the edge's own wavevector, the next band lies 0.02 eV higher. Among the states within 0.1 eV of the edge, that vertical distance falls to zero.", "The valence band comes within 0.02 eV of its top at a point near k = (0.37, 0.02, −0.32) too.", "Holes, whose edge lies at Γ: 74 mₑ at 8° from [101] and 100 across that direction, with a harmonic mean of 90. Their band comes within 0.02 eV of that edge at a point near k = (0.37, 0.02, −0.32), where the gap counts as direct. Their density-of-states mass, with all bands and valleys, is 24.0 mₑ. At the edge's own wavevector, the next band lies 0.07 eV lower. Among the states within 0.1 eV of the edge, that vertical distance falls to zero.", "The gap of these bands, 2.36 eV, is well under HSE06's with spin–orbit coupling, 4.04, so their edges may be other states than the real ones, or have other shapes."], "on_the_method": {"known_error": "We have no test on bands as narrow as its electrons' and holes', whose masses depend strongly on the functional, and whose real carriers often hop as small polarons."}}, "run_times": {"this_property": ["r²SCAN single point with band energies, 5 runs (38 atoms, 3×3×3 k-mesh): from 6 s (bands at 1 k-point) to 79 s (bands at 320 k-points) on 16 vCPUs (Intel Xeon), summing to 3.1 min.", "BoltzTraP2, band interpolation and Boltzmann transport (38 atoms, 4 bands, 45 irreducible k-points): 2 s on 4 vCPUs (Intel Xeon).", "Together these used 51 vCPU-minutes."]}}